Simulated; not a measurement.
{"formula": "Y4Si2O7S3", "space_group": "I4_1/amd", "property": "point defect", "of": {"defect": "P on Si's site"}, "method": {"name": "r²SCAN supercell at one k-point, searched from several starting structures in PBEsol, corrected for its size, and set against HSE06's band edges", "program": "VASP 6.6.1, with our DFT code for the band edges and the permittivity, and pydefect 0.10.1 for the correction"}, "notes": ["Charges from +1 to −1 were calculated, in a supercell of 64 atoms whose images lie 10.7 Å apart. There, at one mean-value k-point, away from Γ, VASP relaxed eleven defect structures with PBEsol, and then, with r²SCAN, the best at each charge that the defect held. A relaxation stops, often at its first step in the second functional, once it is predicted to gain under 4 meV more in the first or 8 meV in the second, and that gain is counted. One that runs out of steps may have up to 50 meV left. The size correction (after Kumagai and Oba) uses a static permittivity of 16.4 to 19.5 by axis.", "The remaining notes are on the crystal's structure and ground state.", "The gap in r²SCAN is typically 20 to 30% too narrow, by our tests."], "caution": "Some of these results are doubtful; see the notes after them.", "values": {"host_band_gap_eV": 3.53, "stable_charges": [1, -1], "transition_levels": [{"charges": "+1/-1", "above_valence_band_eV": 2.83, "below_conduction_band_eV": 0.7}], "formation_energy_with_fermi_level_at_valence_band_top_eV": {"+1": -0.74, "-1": 4.93}, "formation_energy_with_fermi_level_in_mid_gap_eV": 1.02, "growth_for_these_energies": {"favours_the_defect": "most", "chemical_potentials_from_elements_at_0_K_eV": {"P": 0.0, "Si": -1.46}, "in_equilibrium_with": ["elemental P", "solid Y₂S₃ (structure by analogy)", "solid Y₂SiO₄S (structure by analogy)", "solid YPO₄ from the Materials Project"]}}, "structure": {"origin_choice": 2, "cell": {"a": 11.674, "c": 13.638}, "sites": [["Y", "16g", 0.1718, 0.4218, 0.875], ["Y", "16h", 0, 0.0136, 0.3409], ["Si", "16h", 0, 0.1249, 0.0961], ["O", "8e", 0, 0.25, 0.1482], ["O", "16h", 0, 0.0178, 0.1738], ["O", "32i", 0.1224, 0.1089, 0.0415], ["S", "4a", 0, 0.75, 0.125], ["S", "4b", 0, 0.25, 0.375], ["S", "16f", 0.3535, 0, 0]], "relaxed_in": "r²SCAN", "starting_structure": "a measured one from the Crystallography Open Database"}, "ground_state": {"method": "r²SCAN", "program": "our DFT code", "energy_above_hull_meV_per_atom": 0, "magnetic_order": "none"}, "notes_on_the_results": {"notes": ["Aligned by the mean electrostatic potential, HSE06's valence-band top lies 0.43 eV below r²SCAN's, and its conduction-band bottom 0.13 eV above r²SCAN's, whose gap is 2.97 eV with the supercell's settings. Unless it is said below, a deep level stays put while those edges move, so its depth changes by that edge's shift.", "The level (+1/−1) takes more than one electron at once (negative U), and there the charge 0 lies 0.19 eV higher with its electron self-trapped (and its self-interaction taken out).", "At a charge of +1, it has 4 O at 1.54 Å, where Si had 4 O at 1.63 Å. At a charge of −1, it has 4 O at 1.67 to 1.78 Å, where Si had 4 O at 1.63 Å, and lies 0.6 Å off the site.", "The following capture's numbers are only for information, and aren't settled, since one of its two states is never stable. At a charge of 0 the defect can capture a hole from the valence-band top, which frees 3.02 eV. The atoms then move, by 4.3 amu^½ Å in mass-weighted distance, and give 2.44 eV to phonons, so the emission peaks at 0.58 eV. Of that relaxation, 0.31 eV is the correction for the cell's size, mostly for the ions' polarisation beyond it. The motion and its forces are only those within the cell. By the forces that set off that motion, the phonons' mean energy is 51 meV, and so the Huang–Rhys factor is 47. That makes the band 0.83 eV wide at half its height in the cold, and 0.96 eV at 300 K. The two states' parabolas cross 0.04 eV up, which is the classical barrier to capture without light. Any error in HSE06's gap passes into these energies. This capture is at the level (+1/0), 3.02 eV above the valence-band top and 0.51 eV below the conduction-band bottom. That isn't among the levels above, since the state at a charge of 0 misses being stable by 0.19 eV where it comes nearest. In that state the electron traps itself. 27% of its orbital is on one P, with 34% in all on two O and 12% on one S nearby. The P's 4 bonds to O, of 1.54 Å, lengthen by between 0.07 and 0.13 Å. The P moves 0.31 Å relative to those neighbours.", "With the Fermi level at the valence-band top, the formation energy is 2.28 eV at a charge of 0. By these runs that charge is never stable.", "O₂ is taken as no richer than at 1000 K and 1 bar, and all else is at 0 K. With the Fermi level less than 0.74 eV above the valence-band top its energy is below zero, so it would form until it had pushed the Fermi level back.", "Only the nearest neighbours are listed, so longer bonds may be left out. HSE06 often makes so wide a gap too narrow, by a few tenths of an eV or, in the widest, by over 2 eV, so levels may lie further from one edge or both than is given, and one just inside the true gap may be missed. The edges' error also passes into the formation energies of charged states, and of those with a shallow or localised carrier."], "on_the_method": {"known_error": "Twenty donors' levels were 0.15 eV from measured ones on average, but the seven deeper than 0.1 eV were 0.4 off and the worst 1.4; formation energies were 0.5 eV off for Schottky and Frenkel pairs, nearly all in halides, and a like calculation of neutral oxygen vacancies was 0.8 eV off."}}, "run_times": {"this_property": ["Our DFT code, r²SCAN single point (64 atoms, 16 k-points): 24 s on 4 vCPUs (Intel Xeon 6975P-C).", "Our DFT code, HSE06 single point with band energies (64 atoms, 16 k-points, bands at 1 k-point): 4.5 min on 32 vCPUs (AMD EPYC).", "Our DFT code, r²SCAN single point with band energies (64 atoms, 3×3×3 k-mesh, bands at 4 k-points): 14 s on 16 vCPUs (AMD EPYC).", "Our DFT code, r²SCAN DFPT Γ-point phonons, permittivity and Born charges with their ground state (64 atoms, 16 k-points, further k-points of its own for the field's response): 3.7 min on 16 vCPUs (AMD EPYC).", "pydefect, finite-size charge corrections, 13 runs: 2 to 3 s each on 4 vCPUs (AMD EPYC), summing to 29 s.", "Its runs, timed or not, include those on the perfect crystal, and any on an element, but not those behind its hull of competing phases."]}}